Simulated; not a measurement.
{"formula": "RbSb2(PO4)(SO4)2", "space_group": "P-1", "property": "band gap under pressure", "method": {"name": "r²SCAN, from cells of slightly less and more volume with the shape and atoms relaxed, at 0 K", "program": "dft", "known_error": "In our tests of r²SCAN on nine mostly stiff crystals without moments, the gap's dE/d ln V was on average 1.0 eV from the measured one and its dE/dP 7 meV per GPa, though a soft crystal's error per GPa can be many times that."}, "notes": ["The slopes leave out spin–orbit coupling, which can change them.", "The remaining notes are on the crystal's structure and ground state.", "The gap in r²SCAN is typically 20 to 30% too narrow, by our tests."], "caution": "Some of these results are doubtful; see the notes after them.", "structure": {"cell": {"a": 5.193, "b": 7.995, "c": 12.93, "alpha": 82.2, "beta": 87.72, "gamma": 86.86}, "sites": [["Rb", "2i", 0.2247, 0.3336, 0.1461], ["Sb", "2i", 0.2798, 0.2352, 0.4627], ["Sb", "2i", 0.3072, 0.1939, 0.8244], ["P", "2i", 0.2338, 0.5332, 0.6397], ["S", "2i", 0.2086, 0.8882, 0.3444], ["S", "2i", 0.2409, 0.7887, 0.0292], ["O", "2i", 0.0035, 0.6983, 0.0701], ["O", "2i", 0.0126, 0.3503, 0.3633], ["O", "2i", 0.0652, 0.1066, 0.6824], ["O", "2i", 0.2123, 0.4244, 0.7474], ["O", "2i", 0.2298, 0.83, 0.4573], ["O", "2i", 0.2439, 0.954, 0.0646], ["O", "2i", 0.2493, 0.435, 0.5469], ["O", "2i", 0.266, 0.788, 0.9172], ["O", "2i", 0.3191, 0.0556, 0.317], ["O", "2i", 0.3577, 0.7637, 0.2849], ["O", "2i", 0.4685, 0.6783, 0.0795], ["O", "2i", 0.4745, 0.637, 0.6409]], "relaxed_in": "r²SCAN", "starting_structure": "a calculated one from the Materials Project"}, "values": {"gap_slope_with_pressure_meV_per_GPa": 13.6, "gap_slope_with_log_volume_eV": -0.36, "least_direct_gap_slope_with_log_volume_eV": -0.61, "hydrostatic_bulk_modulus_GPa": 26.5}, "ground_state": {"method": "r²SCAN", "program": "dft", "energy_above_hull_meV_per_atom": 0, "band_gap_eV": 4.72, "band_gap_with_spin_orbit_eV": 4.65, "magnetic_order": "none"}, "notes_on_the_results": {"notes": ["With 2% less and more volume (steps of 0.02 in ln V), and the shape and atoms relaxed, the pressure changes by +0.56 and −0.49 GPa, which is a bulk modulus of 26.5 GPa. Each 1% of volume changes a by 0.11%, b by 0.47% and c by 0.43%, and the angles too.", "The r²SCAN gap changes by +9 meV when squeezed and by −5 meV when stretched, so dE/d ln V is −0.36 eV and dE/dP is 13.6 meV per GPa. The two sides differ, so that slope is rough.", "The least direct gap changes by +12 meV when squeezed and by −13 meV when stretched, so its dE/d ln V is −0.61 eV and its dE/dP is 23.1 meV per GPa.", "A slope of under 1 eV in the volume is within the method's error, so even its sign is unsure."]}, "run_times": {"this_property": ["r²SCAN relaxation in a fixed cell, 11 runs (36 atoms, 84 k-points): from 37 s (4 steps) to 2.3 min (9 steps) on 16 vCPUs (AMD EPYC), summing to 18 min.", "r²SCAN single point with band energies, 3 runs (36 atoms): from 22 s (24 k-points, bands at 56 k-points) to 22 s (20 k-points, bands at 45 k-points) on 16 vCPUs (AMD EPYC), summing to 66 s.", "Together these used 5.0 vCPU-hours."]}}